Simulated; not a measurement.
{"formula": "NaDyP2S6", "space_group": "P-1", "property": "relaxed structure and formation energy", "method": {"name": "r²SCAN", "program": "our DFT code", "known_error": "On compounds of trivalent lanthanides with 4f in the core in our tests, it missed measured volumes by 1.5% and five formation enthalpies by 0.1 eV per atom on average. Its competing phases and elements may have used any of our builds. Put on one zero, their energies agreed within 0.13 meV per atom in nine of ten, but about one magnetic run in fifty ended in another state."}, "notes": ["A learned potential took the relaxation's first steps, and DFT finished it. No distortion of lower symmetry was looked for, except any that an order of spins or orbitals brings, so the crystal may be unstable against one.", "The hull is built from a list of measured and predicted phases of these elements, in the same method. Most of those were relaxed by a learned potential and then loosely by DFT, which in a few left the potential's cell as it was.", "A label such as P1 counts that element's sites, in the structure's order.", "Our list of phases has no other structure of this formula, so none was compared.", "Dy is calculated as trivalent, with its 4f electrons held in the core, so their moment and levels are left out. Its PAW file is pslibrary's, regenerated with an added f projector that was set by agreement with VASP.", "Holding 4f in the core leaves false steps in formation energy from one lanthanide to the next. The energy above the hull mostly cancels these steps. A frozen 4f shell overstates the lanthanides' contraction. In our r²SCAN tests against measured cells, insulators' volumes were typically 2% too large with Pr or Nd and 1 to 2% too small with Dy to Tm, against 0.5% too large with Y, La or Lu.", "The gap in r²SCAN is usually too narrow, but the 4f levels that are left out, above all Pr's and Tb's, can really lie inside a wide gap, and make the real one narrower still."], "structure": {"cell": {"a": 6.93, "b": 7.15, "c": 9.156, "alpha": 87.07, "beta": 87.99, "gamma": 87.8}, "sites": [["Na", "2i", 0.0309, 0.1026, 0.2231], ["Dy", "2i", 0.4778, 0.6189, 0.2482], ["P", "2i", 0.1481, 0.5391, 0.5283], ["P", "2i", 0.4341, 0.8925, 0.9354], ["S", "2i", 0.1481, 0.5339, 0.7492], ["S", "2i", 0.1966, 0.7895, 0.4275], ["S", "2i", 0.2063, 0.8, 0.0599], ["S", "2i", 0.3332, 0.3367, 0.451], ["S", "2i", 0.3575, 0.3175, 0.0616], ["S", "2i", 0.3719, 0.0195, 0.7411]], "relaxed_in": "r²SCAN", "before_relaxation": {"source": "a guess, made by putting other elements into another crystal's structure, and relaxing or resizing it with learned potentials", "space_group": "P-1", "cell": {"a": 6.969, "b": 7.16, "c": 9.17, "alpha": 86.81, "beta": 88.07, "gamma": 87.69}, "sites": [["Na", "2i", 0.0282, 0.1031, 0.2208], ["Dy", "2i", 0.4806, 0.618, 0.2497], ["P", "2i", 0.1482, 0.5387, 0.5283], ["P", "2i", 0.4356, 0.8926, 0.9353], ["S", "2i", 0.1477, 0.5343, 0.7493], ["S", "2i", 0.1993, 0.7879, 0.4257], ["S", "2i", 0.2106, 0.7988, 0.0606], ["S", "2i", 0.3337, 0.3364, 0.4539], ["S", "2i", 0.3577, 0.3172, 0.0628], ["S", "2i", 0.3724, 0.0217, 0.7409]]}}, "values": {"formation_energy_eV_per_atom": -1.091, "energy_above_hull_meV_per_atom": 0, "band_gap_eV": 2.93, "gap_is_direct": false, "least_direct_gap_eV": 3.0, "density_g_per_cm3": 3.23, "volume_Å3_per_atom": 22.63, "magnetic_order_without_4f_moments": "none", "dimensions_of_bonding": 3, "is_polar": false, "nearest_neighbours_Å": {"P–S": 2.01, "Dy–S": 2.77, "Na–S": 2.86}, "neighbours": {"Na": "8 S (6 at 2.86 to 3.15 and 2 at 3.53 to 3.62 Å) [1 more S at 4.22 Å]", "Dy": "8 S at 2.77 to 3.13 Å", "P1 and P2": "3 S at 2.01 to 2.04 Å and 1 P at 2.23 Å", "S1, S2 and S6": "1 P at 2.01 to 2.02 Å, 1 Dy at 2.77 to 2.83 Å and 1 Na at 2.86 to 3.06 Å", "S3": "1 P at 2.03 Å, 1 Dy at 2.83 Å and 2 Na at 2.90 and 3.15 Å", "S4": "1 P at 2.03 Å, 2 Dy at 2.86 and 3.13 Å and 1 Na at 3.53 Å", "S5": "1 P at 2.04 Å, 2 Dy at 2.98 and 3.04 Å and 1 Na at 3.08 Å"}, "shortest_distances_of_other_pairs_Å": {"Dy–P": 3.4, "Na–P": 3.58}, "lowest_mixture_of_other_formulas": [{"formula": "DyPS4", "space_group": "I4_1/acd", "share_of_atoms": 0.6, "formation_energy_eV_per_atom": -1.224, "structure_is_from": "the Materials Project"}, {"formula": "Na4P2S6", "space_group": "C2/m", "share_of_atoms": 0.3, "formation_energy_eV_per_atom": -1.012, "structure_is_from": "the Materials Project"}, {"formula": "PS", "space_group": "P2_1/c", "share_of_atoms": 0.1, "formation_energy_eV_per_atom": -0.194, "structure_is_by_analogy": true}], "energy_above_that_mixture_meV_per_atom": -34}, "notes_on_the_results": {"notes": ["Through its 8 S, Na shares edges with 2 Na, 2 Dy and 2 P, and corners with 6 Dy and 4 P. Through its 8 S, Dy shares edges with 2 Na, 2 Dy and 3 P, and corners with 6 Na and 2 P. Through its 3 S, P1 shares edges with 1 Na and 2 Dy, and corners with 2 Na. Through its 3 S, P2 shares edges with 1 Na and 1 Dy, and corners with 2 Na and 2 Dy.", "The formation energy is relative to bcc Na, hcp Dy (taken without spin, though weak 5d moments would lower that metal by about 20 meV per atom in r²SCAN with 4f frozen), black P (measured enthalpies usually start from red P or else from white P, which lies higher) and orthorhombic S₈.", "The PS in the mixture lies 30 meV per atom below a measured form, which is in space group C2/c (COD 2106562).", "The relaxed crystal is itself among the listed phases, one built by analogy with a form of NaErP₂S₆.", "No moments survive from a start with parallel spins.", "The band gap is indirect, from Γ to the zone-boundary point k = (0.5, 0, 0.5). The least direct gap lies at the zone-boundary point k = (0.5, 0, 0.5). Here k is in the reciprocal axes of the conventional cell."]}, "run_times": {"relaxation_and_ground_state": ["The learned potential PET-OMat, first guess at the structure, which DFT may not use (20 atoms): 14 s on 4 vCPUs (AMD EPYC).", "Our DFT code, r²SCAN single point, 2 runs (20 atoms): 11 s (24 k-points, spin-polarised) and 19 s (96 k-points) on 16 vCPUs (Intel Xeon).", "Our DFT code, r²SCAN relaxation (20 atoms, 24 k-points, 6 steps): 14 s on 16 vCPUs (Intel Xeon).", "Our DFT code, r²SCAN single point with band energies, 2 runs (20 atoms, 24 k-points): 15 s (bands at 60 k-points) and 24 s (bands at 107 k-points) on 16 vCPUs (Intel Xeon).", "Together these used 23 vCPU-minutes."]}}